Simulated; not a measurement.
{"formula": "Li5Pt2H9", "space_group": "I4/mcm", "property": "lattice thermal conductivity", "of": {"temperature_K": 300}, "method": {"name": "the phonons' Boltzmann equation with three-phonon, four-phonon and isotope scattering, and wave-like tunnelling between branches, on forces from r²SCAN", "program": "The DFT code, phono3py 4.13 and FourPhonon 1.3, with our own scripts for the force constants", "known_error": "In our tests near 300 K, some in PBEsol, crystals that were too anharmonic for this method or had imaginary modes came out at 0.3 to 4 times the measured value."}, "notes": ["The crystal is taken as perfectly ordered, and any mixing of its elements on one kind of site, as in a solid solution, would usually lower the conductivity, and greatly if their masses differ widely.", "Wavevectors q are in the reciprocal axes of the conventional cell.", "The values leave out spin–orbit coupling."], "caution": "Some of these results are doubtful; see the notes after them.", "values": {"conductivity_W_per_m_K": null}, "structure": {"cell": {"a": 8.314, "c": 8.465}, "sites": [["Li", "4c", 0, 0, 0], ["Li", "16l", 0.149, 0.649, 0.1581], ["Pt", "8h", 0.3421, 0.8421, 0], ["H", "4d", 0, 0.5, 0], ["H", "32m", 0.0743, 0.2283, 0.1353]], "relaxed_in": "r²SCAN", "starting_structure": "a calculated one from the Materials Project"}, "ground_state": {"method": "r²SCAN", "program": "dft", "energy_above_hull_meV_per_atom": 4, "magnetic_order": "none"}, "notes_on_the_results": {"notes": ["The conductivity isn't settled, since at 300 K the calculated widths of its phonons are on average 30.2% of their frequencies, counting none as over 100%, and we trust this perturbation theory only up to 8%. Without four-phonon scattering, whose calculated rates are unsure once they are so high, the mean width would be 15.4%. The fitted force constants give no imaginary phonon.", "The solution itself came to 0.84 W/(m K), as a mean over directions. That and the figures below may be far off, and count as no values. In our tests, crystals that were too anharmonic mostly came out at 0.4 to 0.9 times their measured conductivities, but CuI at 4 times. The force constants were fitted to the forces in 46 randomly displaced supercells, without the long-range forces of Born charges, for which the crystal's gap in r²SCAN is too narrow.", "By direction, the solution came to 0.73 W/(m K) in the plane of a and b, and 1.05 along c.", "The heat capacity is 2.59 MJ/(m³ K). In displacements as large as classical thermal motion's, the cubic forces are 23% of the harmonic ones. The strongest bonds set that figure, which says little of a loosely held atom. Over all the modes, most of which carry little heat, the phonons' widths are on average 30.2% of their frequencies, and would be 15.4% without four-phonon scattering. Four-phonon collisions make 36% of the scattering of those that carry the heat.", "Half of the heat is carried by phonons below 40 cm⁻¹, and nine tenths below 335, in a spectrum that reaches 2115 and whose widest gap runs from 904 to 1375. Half is carried by free paths of over 3.7 nm, in modes that hold 0.57% of the heat capacity. Half is carried by phonons that are faster than 2.1 km/s, and half by those that live longer than 2.0 ps. These medians follow whichever modes still carry the heat, so more scattering can raise them.", "By frequency, in steps of 50 cm⁻¹ from zero, the shares of the heat are 56, 17, 1, 2, 5, 4, 5, 3 and 4%, with 1% above 450. By branch, counted from the lowest at each wavevector, the first 6 carry 9, 37, 13, 2, 2 and 2%, and the other 90 together 34%.", "These are the 8 modes with the largest shares of the heat on this mesh of 250 wavevectors, each with its number of equivalent wavevectors, its frequency, speed and lifetime, and their joint share: branch 2 at q = (1/5, 1/5, 0), ×4, 26 cm⁻¹, 2.2 km/s, 20 ps, 11.8%; branch 3 at q = (0, 0, 1/5), ×2, 33 cm⁻¹, 4.0 km/s, 4.5 ps, 4.9%; branch 2 at q = (2/5, 0, 0), ×4, 36 cm⁻¹, 2.1 km/s, 11 ps, 4.7%; branch 1 at q = (0, 0, 1/5), ×2, 19 cm⁻¹, 2.3 km/s, 12 ps, 4.4%; branch 2 at q = (0, 0, 1/5), ×2, 19 cm⁻¹, 2.3 km/s, 12 ps, 4.4%; branch 3 at q = (1/5, 0, 1/5), ×8, 40 cm⁻¹, 3.2 km/s, 1.5 ps, 3.6%; branch 2 at q = (1/5, 1/5, 1/5), ×8, 36 cm⁻¹, 2.5 km/s, 2.7 ps, 3.5%; branch 2 at q = (2/5, 1/5, 0), ×8, 40 cm⁻¹, 2.0 km/s, 4.5 ps, 3.2%. The modes nearest Γ also stand for the longer waves that the mesh misses, so their shares, and those of the lowest frequencies, depend on the mesh. The four-phonon rates are sampled at random, so the lifetime and share of a mode that is scattered mostly that way can be far off.", "It would be 47% higher without four-phonon scattering, the same with one isotope of each element, and the same by relaxation times. Tunnelling between modes gives 63% of it, or 0.53 W/(m K), which is left out of the shares of the heat above. Our own correction for the longest sound waves, which phono3py's mesh samples poorly, gives 6% of the conductivity. In grains of 100 nm, whose walls scatter every phonon, it is 0.80 W/(m K), or 95% as much. That includes 0.53 W/(m K) of tunnelling, which was calculated again with the walls' scattering added to the modes' widths. Of the heat in those grains, tunnelling aside, half is carried below 49 cm⁻¹ and nine tenths below 349, and the lowest three branches carry 55%. With tunnelling, the conductivity within such a grain is 0.70 W/(m K) along a, 0.70 along b and 1.01 along c. Tunnelling isn't calculated again for the mean values without four-phonon scattering and with one isotope of each element, but is held at 0.53 W/(m K).", "By the fitted force constants, the lowest optical mode at Γ is 55 cm⁻¹, moving the atoms mostly perpendicular to c, with 98% of its kinetic energy on Pt; and the lowest mode of the waves that double the cell, at the zone-boundary point q = (0, 0, 1), is 29 cm⁻¹, moving the atoms mostly perpendicular to c, with 95% of its kinetic energy on Pt. Under 40 cm⁻¹ the fit can be off by tens of cm⁻¹, and can hide a weak instability. A mode can be low because its atoms are heavy, so these shares needn't show which atom is held most loosely.", "At 300 K its phonons are strongly damped. Heat then also shifts their frequencies, which is left out, and can change the value by a third or more. The widths and the four-phonon share may be too high, and the conductivity too low, since the crystal has stiff bonds, with phonons up to 2115 cm⁻¹, and where such bonds swing, as in a molecular ion, this method can overstate four-phonon scattering. Hydrogen's zero-point motion is large, and its effect on the force constants is left out. In our test, r²SCAN gave LiH 1.5 times its measured conductivity, and NaH 3 times a pressed pellet's.", "A separate calculation of its harmonic spectrum, by frozen waves, found no imaginary mode at its own wavevectors.", "The remaining notes are on the crystal's structure and ground state.", "In r²SCAN, a gap as narrow as this crystal's is often half the real one, or less."]}, "run_times": {"this_property": ["Drawing of randomly displaced supercells: 4 s on 4 vCPUs (AMD EPYC).", "r²SCAN single point, 50 runs: from 13 s (96 atoms, 18 k-points) to 76 s (160 atoms, 50 k-points) on 16 vCPUs (AMD EPYC), summing to 22 min.", "phono3py and FourPhonon, phonon Boltzmann transport with three-phonon scattering and randomly sampled four-phonon processes, after a fit of force constants to given forces (32 atoms, 250 three-phonon q-points): 6.1 min on 16 vCPUs (AMD EPYC).", "Together these used 7.5 vCPU-hours."]}}